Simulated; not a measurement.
{"material": "amorphous In₆₀Zn₂₇Ga₁₃ oxide", "nominal_atomic_percent": {"Ga": 5.5, "In": 25.37, "O": 57.72, "Zn": 11.42}, "how_its_cells_were_made": "The learned potential PET-MAD-S 1.6 cooled 6 melts of about 100 atoms (starting temperature 2900 to 3300 K) at 65 to 210 K/ps, with its pressure corrected to DFT's, to 45% of their starting temperature, and then to 300 K in a few ps. VASP, in r²SCAN+rVV10 without spin, then relaxed each glass's atoms and volume at 0 K. Springs kept the hot anions from pairing. So fast a quench leaves more disorder than a real glass has, and the composition may really crystallise or unmix.", "cell": "Number 6 of 6. One cell's values scatter about the glass's.", "atoms_in_the_cell": {"Ga": 5, "In": 25, "O": 57, "Zn": 12}, "structure": {"method": "A learned potential's quench, last relaxed in r²SCAN+rVV10 by our DFT code.", "cubic_cell_side_angstrom": 10.914, "positions_angstrom": {"Ga": [[5.84, 1.08, 3.07], [7.33, 5.37, 10.89], [1.91, 9.19, 0.95], [4.33, 5.99, 8.76], [7.31, 10.37, 5.39]], "In": [[4.55, 6.17, 3.25], [7.6, 7.46, 3.07], [1.69, 0.48, 8.81], [2.33, 5.76, 5.93], [6.95, 8.28, 8.05], [9.51, 1.63, 3.8], [4.77, 7.79, 0.28], [4.29, 0.5, 10.78], [1.9, 2.19, 5.81], [1.86, 4.03, 2.78], [9.58, 7.76, 5.68], [7.36, 4.21, 7.69], [4.87, 3.23, 5.14], [7.84, 2.28, 1.06], [7.34, 10.11, 0.7], [10.0, 9.64, 9.31], [10.07, 3.31, 9.32], [9.97, 6.45, 8.55], [0.61, 6.93, 3.34], [2.75, 9.01, 4.47], [2.55, 0.89, 2.85], [7.42, 0.55, 8.71], [3.01, 8.64, 8.21], [4.53, 4.04, 0.32], [4.48, 10.9, 6.47]], "O": [[10.77, 2.61, 5.14], [8.51, 8.83, 1.77], [6.58, 5.86, 3.88], [3.82, 8.95, 6.25], [1.27, 2.24, 1.93], [1.11, 9.43, 8.58], [9.17, 8.38, 7.65], [7.79, 8.7, 4.86], [2.97, 2.77, 4.1], [8.83, 3.34, 2.82], [1.01, 5.09, 4.41], [2.82, 6.61, 7.73], [5.61, 5.97, 10.58], [10.61, 6.14, 6.61], [10.06, 10.79, 0.33], [4.43, 1.11, 1.91], [9.48, 0.74, 8.6], [6.63, 2.28, 8.06], [1.02, 2.29, 9.55], [5.72, 0.13, 4.66], [10.43, 7.71, 10.09], [2.75, 9.72, 2.51], [8.67, 0.66, 5.46], [6.79, 1.0, 10.68], [3.63, 4.83, 1.98], [5.56, 7.66, 2.22], [2.13, 10.86, 0.09], [5.22, 4.61, 8.0], [8.48, 6.01, 1.26], [0.36, 5.06, 9.52], [1.76, 3.95, 6.95], [2.57, 0.19, 4.9], [0.61, 8.58, 5.01], [0.65, 5.46, 1.63], [4.28, 5.28, 5.22], [9.68, 2.94, 0.37], [7.78, 9.45, 9.63], [8.39, 5.09, 9.38], [0.41, 8.37, 1.76], [0.78, 0.75, 6.87], [2.72, 7.04, 3.93], [4.01, 2.41, 10.06], [7.25, 6.48, 7.12], [5.34, 9.72, 0.3], [5.94, 2.87, 3.41], [7.58, 0.67, 2.43], [3.71, 10.75, 8.55], [6.6, 3.83, 0.64], [9.4, 3.45, 7.39], [9.49, 6.78, 3.82], [6.52, 10.2, 7.14], [3.14, 5.1, 9.98], [2.68, 7.78, 0.01], [4.93, 7.82, 8.89], [6.82, 3.94, 5.71], [10.87, 0.13, 3.48], [4.01, 2.03, 6.64]], "Zn": [[10.16, 9.95, 2.1], [9.85, 4.54, 1.6], [9.7, 7.48, 0.86], [4.77, 2.72, 8.33], [9.81, 1.55, 6.83], [7.42, 4.11, 3.86], [1.96, 3.99, 8.87], [10.65, 4.34, 5.97], [0.36, 1.41, 0.44], [1.51, 6.12, 10.8], [6.07, 5.88, 5.81], [0.51, 10.5, 5.31]]}}, "density": {"method": "The volume that VASP's r²SCAN+rVV10 gave after the learned potential's quench.", "known_error": "It was 4% from the measured density (root mean square) in 45 oxide glasses and dense films.", "g_per_cm3": 6.28}, "thermal_conductivity": {"method": "Calculated by the harmonic theory of Allen and Feldman, in r²SCAN+rVV10 without spin, by our plane-wave PAW DFT code. That relaxed the cell's atoms again at its volume, to 0.003 eV/Å, and found its force constants by perturbation theory, at 500 eV and Γ. They were interpolated to 4×4×4 wavevectors, with the long-ranged forces of the Born charges. A mode's diffusivity sums its couplings to the others by the heat flux, and we gave that sum's delta function a Gaussian's standard deviation of 0.96 meV, which is four spacings of the lower half of the modes. The modes have Bose–Einstein statistics, and the structure is frozen at every temperature. Anharmonicity, the long free paths of sound waves, any electrons' heat and a film's interfaces are left out.", "known_error": "It usually reads low, and it failed its check on films. For about 55 bulk oxide glasses at room temperature, it gave a median 0.8 of the measured value, and 0.65 to 1.1 for eight in ten. About a quarter of those were measured as diffusivities, which we multiplied by our own heat capacities. For 19 oxide and nitride films the median was 0.8 too, but that range was 0.5 to 1.6, and it predicted the changes between one laboratory's films no better than assuming none. In–Zn and In–Ga–Zn oxides read 0.45 to 0.75, and no oxide of Hf or Zr could be checked. Other temperatures are nearly unchecked, and the cold values can be much lower still, as Si₃N₄'s was at 100 K.", "at_300_k_w_per_m_k": 0.744, "along_x_y_and_z_at_300_k_w_per_m_k": [0.686, 0.832, 0.713], "by_temperature_w_per_m_k": {"100 K": 0.442, "150 K": 0.565, "200 K": 0.648, "250 K": 0.705, "300 K": 0.744, "400 K": 0.791, "500 K": 0.816, "600 K": 0.83}}, "dielectric_response": {"method": "Perturbation theory in r²SCAN+rVV10 by our DFT code, on a shifted 2×2×2 mesh, with the ions' part from the harmonic modes at Γ. One soft mode can dominate that part in a cell.", "known_error": "These weren't themselves checked against measurements. In 356 oxide cells both constants were a median 2% above those of a method in VASP, whose static constant erred by about 25% against measured oxides. That one was 1.6 to 1.8 times too high for five of nine films with much La or Zr, and only 0.4 to 0.6 of the four highest measured constants, those of Nb₂O₅, SrTa₂O₆, LaLuO₃ and a bismuth borate.", "electronic_dielectric_constant": 4.35, "static_dielectric_constant": 14.4, "mean_born_charges_e": {"Ga": 2.86, "In": 3.19, "O": -2.1, "Zn": 2.13}}, "notes_on_the_results": {"remarks": ["1 of the 6 melts showed Bragg peaks at first, and ended amorphous only when cooled again, faster."]}, "run_times": ["r²SCAN+rVV10 relaxation, perturbation theory with a field and Allen–Feldman sums in our DFT code (99 atoms): 709 s on 16 vCPUs (AMD EPYC)."]}